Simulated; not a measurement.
{"formula": "Cu2FeF9", "space_group": "P-3m1", "property": "magnetic ground state among collinear orders", "method": {"name": "r²SCAN+U (U = 2.5 eV on Fe)", "program": "dft", "known_error": "On oxides and halides with a U in our tests, it told rightly whether a magnet has a net moment or is an antiferromagnet in 158 of 184, missed measured ordered moments by 0.3 μB on average, and gave an order to 10 of 11 that really have none. Its competing phases and elements may have used one too. Put on one zero, their energies agreed within 0.13 meV per atom in nine of ten, but about one magnetic run in fifty ended in another state."}, "notes": ["The moments are spins alone, and a site's is that within a sphere whose radius is about 0.4 of its atom's shortest bond."], "caution": "Some of these results are doubtful; see the notes after them.", "values": {"magnetic_order": "antiferromagnetic", "kind_of_order_is_decided_in_this_method": true, "net_moment_μB_per_formula_unit": 0.0, "site_moments_μB": {"Cu": [1.13, -1.13], "Fe": [3.94, -3.94]}, "list_of_orders": [{"order": "the ground state's order (spins opposed in none of the Fe–Fe pairs at 5.34 Å and all at 6.53 Å)", "energy_meV_per_magnetic_atom": -157}, {"order": "spins opposed in 2/3 of the Fe–Fe pairs at 5.34 Å and none at 6.53 Å", "energy_meV_per_magnetic_atom": -27}, {"order": "parallel spins on Fe with Cu opposed", "energy_meV_per_magnetic_atom": 0}, {"order": "spins opposed in 2/3 of the Fe–Fe pairs at 5.34 Å and all at 6.53 Å", "energy_meV_per_magnetic_atom": 3.8}]}, "structure": {"cell": {"a": 5.324, "c": 6.519}, "sites": [["Cu", "2d", "1/3", "2/3", 0.3369], ["Fe", "1a", 0, 0, 0], ["F", "3f", 0.5, 0, 0.5], ["F", "6i", 0.1681, 0.8319, 0.1685]], "relaxed_in": "r²SCAN+U (U = 2.5 eV on Fe)", "starting_structure": "a calculated one, made by putting other elements into a structure from the Materials Project or the Crystallography Open Database and relaxing it with the learned potential PET-OMat"}, "ground_state": {"method": "r²SCAN+U", "program": "dft", "energy_above_hull_meV_per_atom": 26}, "notes_on_the_results": {"notes": ["By their coarse meshes of k-points, the list's energies can be several meV off.", "Spins are opposed in all of the Cu–Cu pairs at 3.74 Å and in all of the Cu–Fe pairs at 3.78 Å. The spins form alternating (001) layers, 2.2 Å apart. The pairs that F bridges at over 140° are Cu–F–Cu at 3.74 Å (180°), all opposed; and Cu–F–Fe at 3.78 Å (180°), all opposed.", "This is the lowest state found from six collinear starts. The list's distances and energies, per Cu or Fe atom, are from rougher runs with fewer k-points, on the structure relaxed from parallel spins. With the two compared states relaxed and with the full k-points, this state lies 159 meV per Cu or Fe atom below the state whose large Fe spins are parallel. The list leaves out the state without moments, which lies at +1449.", "The crystal has moments on Cu, which has no U, and in our tests on such compounds the gap in r²SCAN+U was typically a third of HSE06's."]}}